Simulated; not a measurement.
{"material": "amorphous Sn₄₇Zn₃₀Zr₂₃ oxide", "nominal_atomic_percent": {"O": 62.96, "Sn": 17.41, "Zn": 11.11, "Zr": 8.52}, "how_its_cells_were_made": "The learned potential PET-MAD-S 1.6 cooled 6 melts of about 99 atoms (starting temperature 3800 to 4300 K) at 84 to 94 K/ps, with its pressure corrected to DFT's, to 45% of their starting temperature, and then to 300 K in a few ps. VASP, in r²SCAN+rVV10 without spin, then relaxed each glass's atoms and volume at 0 K. Springs kept the hot anions from pairing. So fast a quench leaves more disorder than a real glass has, and the composition may really crystallise or unmix.", "cell": "Number 4 of 6. One cell's values scatter about the glass's.", "atoms_in_the_cell": {"O": 63, "Sn": 17, "Zn": 11, "Zr": 9}, "structure": {"method": "A learned potential's quench, last relaxed in r²SCAN+rVV10 by our DFT code.", "cubic_cell_side_angstrom": 10.728, "positions_angstrom": {"O": [[6.76, 0.1, 4.26], [6.79, 2.1, 2.47], [5.08, 8.51, 1.08], [7.58, 1.19, 9.52], [1.45, 0.51, 4.3], [3.3, 2.04, 0.86], [5.02, 5.9, 5.67], [3.55, 3.73, 6.17], [7.8, 6.42, 8.33], [0.57, 3.18, 4.2], [10.66, 5.15, 6.82], [8.15, 9.37, 8.22], [10.7, 5.7, 9.8], [2.13, 0.27, 9.45], [5.59, 3.32, 0.01], [6.4, 6.5, 0.17], [5.83, 0.5, 0.39], [5.57, 5.12, 2.78], [0.07, 7.48, 1.39], [9.19, 2.68, 6.07], [3.63, 3.03, 3.14], [8.41, 8.26, 10.69], [2.22, 4.76, 1.25], [4.01, 1.02, 5.97], [5.02, 8.75, 6.27], [9.62, 0.08, 6.16], [6.94, 1.34, 6.56], [5.03, 7.89, 3.52], [9.8, 9.03, 3.72], [0.87, 1.66, 1.78], [0.19, 8.24, 8.97], [2.67, 6.93, 6.69], [7.79, 10.13, 1.51], [7.88, 4.19, 10.67], [1.41, 9.97, 6.88], [1.26, 2.1, 6.97], [4.26, 10.7, 3.14], [4.31, 1.34, 8.43], [8.0, 7.28, 2.82], [2.88, 5.83, 3.92], [7.09, 3.57, 7.89], [10.54, 9.97, 0.52], [8.57, 3.68, 3.64], [10.43, 4.55, 1.77], [5.97, 3.37, 5.0], [5.77, 8.93, 9.17], [10.65, 6.23, 4.04], [2.51, 7.43, 1.6], [2.17, 4.99, 8.45], [2.52, 8.62, 4.19], [0.85, 3.0, 9.94], [10.09, 0.72, 8.75], [4.18, 5.48, 10.51], [5.2, 6.59, 8.31], [8.26, 5.65, 5.42], [10.44, 8.11, 6.23], [7.71, 8.39, 5.68], [9.51, 3.52, 8.59], [2.69, 7.72, 9.73], [9.32, 2.19, 0.74], [2.39, 10.11, 1.31], [4.77, 4.0, 8.37], [9.36, 1.2, 3.78]], "Sn": [[7.21, 2.24, 0.53], [4.65, 7.47, 10.1], [4.23, 4.42, 4.42], [10.21, 9.66, 7.72], [1.32, 8.62, 0.18], [10.07, 2.73, 2.6], [6.17, 6.99, 2.09], [3.79, 5.4, 7.36], [3.84, 7.48, 5.16], [0.72, 3.74, 8.01], [8.46, 1.89, 7.85], [9.88, 4.1, 10.61], [0.07, 1.55, 5.33], [2.68, 0.62, 7.47], [9.24, 8.76, 1.74], [3.57, 8.92, 2.44], [9.15, 7.34, 4.75]], "Zn": [[9.31, 7.07, 9.52], [6.14, 0.16, 2.36], [8.42, 10.06, 4.8], [10.09, 4.55, 4.98], [5.14, 10.4, 5.22], [0.84, 6.9, 7.33], [0.93, 9.36, 4.96], [8.54, 4.92, 7.26], [2.07, 5.69, 10.24], [4.15, 0.96, 10.28], [7.13, 4.89, 4.05]], "Zr": [[6.28, 4.89, 9.48], [0.61, 1.03, 10.52], [4.03, 3.88, 1.21], [5.27, 2.54, 7.02], [6.71, 8.05, 7.42], [7.26, 9.9, 10.16], [2.62, 1.25, 2.75], [1.25, 6.02, 2.52], [7.51, 2.04, 4.5]]}}, "density": {"method": "The volume that VASP's r²SCAN+rVV10 gave after the learned potential's quench.", "known_error": "It was 4% from the measured density (root mean square) in 45 oxide glasses and dense films.", "g_per_cm3": 6.14}, "thermal_conductivity": {"method": "Calculated by the harmonic theory of Allen and Feldman, in r²SCAN+rVV10 without spin, by our plane-wave PAW DFT code. That relaxed the cell's atoms again at its volume, to 0.003 eV/Å, and found its force constants by perturbation theory, at 500 eV and Γ. They were interpolated to 4×4×4 wavevectors, with the long-ranged forces of the Born charges. A mode's diffusivity sums its couplings to the others by the heat flux, and we gave that sum's delta function a Gaussian's standard deviation of 1.1 meV, which is four spacings of the lower half of the modes. The modes have Bose–Einstein statistics, and the structure is frozen at every temperature. Anharmonicity, the long free paths of sound waves, any electrons' heat and a film's interfaces are left out.", "known_error": "It usually reads low, and it failed its check on films. For about 55 bulk oxide glasses at room temperature, it gave a median 0.8 of the measured value, and 0.65 to 1.1 for eight in ten. About a quarter of those were measured as diffusivities, which we multiplied by our own heat capacities. For 19 oxide and nitride films the median was 0.8 too, but that range was 0.5 to 1.6, and it predicted the changes between one laboratory's films no better than assuming none. In–Zn and In–Ga–Zn oxides read 0.45 to 0.75, and no oxide of Hf or Zr could be checked. Other temperatures are nearly unchecked, and the cold values can be much lower still, as Si₃N₄'s was at 100 K.", "cautions": ["Some of these results are doubtful; see the notes after them."], "at_300_k_w_per_m_k": 0.887, "along_x_y_and_z_at_300_k_w_per_m_k": [0.854, 0.833, 0.974], "by_temperature_w_per_m_k": {"100 K": 0.453, "150 K": 0.622, "200 K": 0.742, "250 K": 0.827, "300 K": 0.887, "400 K": 0.96, "500 K": 1.0, "600 K": 1.02}, "notes_on_the_results": {"cautions": ["In this cell, the Bragg reflections are near or over our limit for a glass, so there may be some crystalline order."]}}, "dielectric_response": {"method": "Perturbation theory in r²SCAN+rVV10 by our DFT code, on a shifted 2×2×2 mesh, with the ions' part from the harmonic modes at Γ. One soft mode can dominate that part in a cell.", "known_error": "These weren't themselves checked against measurements. In 356 oxide cells both constants were a median 2% above those of a method in VASP, whose static constant erred by about 25% against measured oxides. That one was 1.6 to 1.8 times too high for five of nine films with much La or Zr, and only 0.4 to 0.6 of the four highest measured constants, those of Nb₂O₅, SrTa₂O₆, LaLuO₃ and a bismuth borate.", "electronic_dielectric_constant": 4.3, "static_dielectric_constant": 15.8, "mean_born_charges_e": {"O": -2.22, "Sn": 4.09, "Zn": 2.27, "Zr": 5.04}}, "run_times": ["r²SCAN+rVV10 relaxation, perturbation theory with a field and Allen–Feldman sums in our DFT code (100 atoms): 588 s on 16 vCPUs (Intel Xeon)."]}